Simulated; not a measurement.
{"subject": "Diffusion of one Ir adatom at a B step (with a triangular microfacet) of Pt(111)", "series": ["Adatoms at a B step (with a triangular microfacet) of Pt(111), in which the adatom changes", "Ir adatoms at a B step (with a triangular microfacet) of metals' close-packed faces, in which the substrate's metal changes"], "substrate": "The cell has Pt₉₆ and one adatom, in 11.08 × 13.00 Å at 90°, and is 25.1 Å high. It was cut from the fcc crystal (a = 3.918 Å in PBEsol), with close-packed rows along x, and its lowest 48 atoms are held. The slab is the vicinal (3 3 2) face, whose straight steps have no kinks and lie only five or six rows apart. The clean slab was relaxed in each semilocal method, also from one random shake, which found nothing lower by over 0.02 eV. No other reconstruction was tried, whatever the real face does.", "method": {"PBEsol": "Plane-wave PAW in the DFT code, with a cutoff of 420 eV (the middle of a smooth one), 3 × 3 k-points centred on Γ, Gaussian smearing of 0.15 eV extrapolated to zero, and a dipole correction. Spin is collinear, with a free moment. Each site and saddle is converged to 0.03 eV/Å on DFT's own forces, and each saddle's DFT curvature along its path is negative or nearly zero, unless a doubt says otherwise. Forces had an SCF tolerance of 1e-6 eV an atom, which is looser than the default. Each energy had the default, and the program's search for lower electronic states. In a magnetic slab that search keeps the order of the slab's moments.", "r²SCAN+rVV10": "Converged in the same way at its own lattice constant (+0.2%), with a cutoff of 570 eV. Its points began at PBEsol's, and it had no search of its own for other sites or paths.", "RPBE": "Converged in the same way at its own lattice constant (+1.9%), with a cutoff of 420 eV. Its points began at PBEsol's, and it had no search of its own for other sites or paths.", "search": "The learned potential PET-MAD-S v1.6.0 and then PET-OMAD-S v1.0.0, corrected to this case's 34 PBEsol points, proposed the structures. From 18 unlike places it found 6 sites and traced 4 paths between sites, and 3 exchanges with one surface atom, of which DFT followed the lowest if it came within about 0.6 eV of the hops. Every energy here is DFT's, but which sites a saddle joins, and the stability of each point in other directions, rest on that corrected potential.", "left_out": "The energies have no zero-point or thermal part, and no spin–orbit coupling. The cell is neutral, and the surface has no defects but those named."}, "known_errors": ["Against 5 measured barriers along steps, r²SCAN+rVV10's median error is 35% (0.27 eV), and against 10 measured Ehrlich–Schwoebel barriers it is 0.15 eV (120% of their mean size), with 0.68 eV the worst. PBEsol's are 39% and 136%, and RPBE's 30% and 98%. Always guessing the median measured value would err by 18% and 0.05 eV (44%), so both miss our marks. It was noticed afterwards that one measured descent probably counts from a trap at the step's brink. Counted so, r²SCAN+rVV10's median error falls to 0.10 eV (85%), which still misses. Real steps have kinks, at which descent can be easier. On flat faces, mostly of metals, r²SCAN+rVV10's barriers have a median error of 26% against 87 measurements, which misses our mark of 20%.", "Against 26 measured adsorption energies of metal atoms, nearly all on metals, r²SCAN+rVV10's median error is 26% (0.53 eV; always guessing the measured median gives 15%), and it binds too strongly in 21. That misses our mark of 10%.", "A harder search from other starts, begun on another potential, was made for 7 random cases of this sort (1 slower one had not ended, and may do worse). It changed none of 27 barriers by over 0.03 eV, and 1 more had a value in only one of the searches. Rearranged structures are only met by chance, and it met one over 0.1 eV below the usual search's lowest in none of those cases.", "In 4 random cases at steps, one more layer with a finer k-mesh and more vacuum changed barriers by a mean of 0.02 eV (4% of their mean size) and at most 0.05 eV, and adsorption energies by a mean of 0.01 eV (1% or less of their mean size) and at most 0.01 eV. It changed one case's Ehrlich–Schwoebel barriers by more, from +0.09 to -0.06 eV by a hop, and from -0.07 to -0.16 by exchange. Wider terraces weren't tried. "], "meanings": "An adsorption energy is from the clean slab and the free atom, and is negative where the atom binds. The terrace's hop runs along the step, between the first and second rows behind the edge's own. A barrier for descending counts from the lowest site at the brink, or from the terrace's if the brink has none. An Ehrlich–Schwoebel barrier is the descent's saddle less that of the terrace's hop. In an exchange the adatom takes the place of an atom of the edge, and pushes it out to the step's foot. Exchange on the terrace and along the foot isn't covered, though on some (100) faces it is the terrace's easier move.", "doubts": ["Some of these results are doubtful; see the notes after them."], "energies_eV": {"barrier for hopping on the terrace": {"r²SCAN+rVV10": 0.307}, "barrier for hopping along the step's foot": {"PBEsol": 0.843, "r²SCAN+rVV10": 0.764, "RPBE": 0.675}, "barrier for descending by a hop": {"PBEsol": 0.86, "r²SCAN+rVV10": 0.705, "RPBE": 0.721}, "Ehrlich–Schwoebel barrier, by a hop": {"PBEsol": 0.212}, "barrier for descending by exchange": {"PBEsol": 0.459, "r²SCAN+rVV10": 0.353, "RPBE": 0.454}, "Ehrlich–Schwoebel barrier, by exchange": {"PBEsol": -0.189}, "adsorption energy at the step's foot": {"PBEsol": -6.657, "r²SCAN+rVV10": -5.943, "RPBE": -4.956}}, "agreement_between_methods": ["The adsorption energy at the step's foot spans 1.701 eV among these 3 methods, or 29% of their mean size.", "Of descent by a hop and descent by exchange, descent by exchange is lower in PBEsol, r²SCAN+rVV10 and RPBE.", "They agree on the sign of each energy that more than one of them gives."], "rates_per_second": {"about": "At 25, 100, 250 and 400 °C, for crossing one copy of that saddle from the site that its barrier counts from, by transition-state theory with no tunnelling or recrossing. Every method takes PBEsol's prefactors, which treat the adatom alone, on a held slab, as a quantum harmonic oscillator. The prefactors haven't been checked against measurements, and an error of 0.1 eV in a barrier changes a rate 49-fold at 25 °C and 5.6-fold at 400 °C.", "hopping on the terrace": {"prefactor": "2.4e12, 2.4e12, 2.4e12, 2.4e12 (from vibrations of 2.8, 3.3 and 4.6 THz at the site, and 3.8 and 4.6 THz across the saddle)", "PBEsol": "5.3e7, 4.5e8, 5.3e9, 2.1e10", "r²SCAN+rVV10": "1.6e7, 1.7e8, 2.7e9, 1.2e10", "RPBE": "2.9e7, 2.8e8, 3.8e9, 1.6e10", "fastest_over_slowest": "3.3, 2.6, 2, 1.7"}, "hopping along the step's foot": {"prefactor": "1.7e12, 1.7e12, 1.7e12, 1.7e12 (from vibrations of 2.0, 3.5 and 4.4 THz at the site, and 4.0 and 4.6 THz across the saddle)", "PBEsol": "9.5e-3, 6.9e0, 1.3e4, 8.2e5", "r²SCAN+rVV10": "2.1e-1, 8.1e1, 7.4e4, 3.2e6", "RPBE": "6.6e0, 1.3e3, 5.3e5, 1.5e7", "fastest_over_slowest": "6.9e2, 1.9e2, 42, 18"}, "descending by a hop": {"prefactor": "2.7e12, 2.7e12, 2.6e12, 2.6e12 (from vibrations of 2.8, 3.5 and 4.7 THz at the site, and 3.9 and 4.5 THz across the saddle)", "PBEsol": "7.7e-3, 6.4e0, 1.4e4, 9.6e5", "r²SCAN+rVV10": "3.2e0, 8.0e2, 4.3e5, 1.4e7", "RPBE": "1.7e0, 4.9e2, 3.0e5, 1.1e7", "fastest_over_slowest": "4.2e2, 1.2e2, 31, 14"}, "descending by exchange": {"prefactor": "2.4e12, 2.4e12, 2.4e12, 2.4e12 (assumed to be that for hopping on the terrace, so these rates may be tenfold off or more)", "PBEsol": "4.2e4, 1.5e6, 9.2e7, 8.9e8", "r²SCAN+rVV10": "2.6e6, 4.1e7, 9.6e8, 5.5e9", "RPBE": "5.1e4, 1.8e6, 1.0e8, 9.7e8", "fastest_over_slowest": "62, 27, 10, 6.2"}}, "sites_and_saddles_in_PBEsol": {"terrace site": {"nearest_neighbours_A": "2 Pt at 2.44, 1 Pt at 2.47", "distance_beyond_the_edge's_row_A": -2.92, "height_over_the_edge's_row_A": 1.91, "most_displaced_atom_of_the_slab": "Pt, by 0.23 Å", "adatom's_Bader_charge_e": 0.09, "adatom's_Hirshfeld_moment_muB": 0.53, "cell's_moment_muB": 0.98, "change_in_the_work_function_eV": -0.36, "atoms_around_the_adatom_A": "Ir 0.00 0.00 0.00; Pt 1.59 1.00 -1.56; Pt -1.59 1.00 -1.56; Pt 0.00 -1.47 -1.98; Pt 0.00 3.16 -1.37; Pt 2.79 -1.38 -2.03; Pt -2.80 -1.38 -2.03"}, "saddle on the terrace": {"nearest_neighbours_A": "2 Pt at 2.41, 1 Pt at 2.67, 1 Pt at 2.89", "distance_beyond_the_edge's_row_A": -3.47, "height_over_the_edge's_row_A": 1.86, "most_displaced_atom_of_the_slab": "Pt, by 0.33 Å", "adatom's_Bader_charge_e": 0.1, "adatom's_Hirshfeld_moment_muB": 0.76, "cell's_moment_muB": 1.29, "change_in_the_work_function_eV": -0.31, "adatom's_rough_share_of_the_motion_along_the_path": 0.78, "atoms_around_the_adatom_A": "Ir 0.00 0.00 0.00; Pt -1.00 -0.99 -1.96; Pt 0.74 1.73 -1.51; Pt 1.89 -0.81 -1.69; Pt -2.14 1.38 -1.36; Pt 0.54 -3.14 -2.28; Pt 0.53 0.39 -3.93; Pt 3.41 1.50 -1.49; Pt -0.88 3.79 -1.23"}, "site at the brink": {"energy_over_the_terrace_site_eV": -0.373, "nearest_neighbours_A": "2 Pt at 2.42, 1 Pt at 2.47", "distance_beyond_the_edge's_row_A": -0.49, "height_over_the_edge's_row_A": 1.79, "most_displaced_atom_of_the_slab": "Pt, by 0.27 Å", "adatom's_Bader_charge_e": 0.04, "adatom's_Hirshfeld_moment_muB": 0.0, "change_in_the_work_function_eV": -0.3, "atoms_around_the_adatom_A": "Ir 0.00 0.00 0.00; Pt -1.62 0.88 -1.57; Pt 1.62 0.88 -1.57; Pt 0.00 -1.59 -1.89; Pt -2.78 -1.51 -1.95; Pt 2.78 -1.51 -1.95; Pt 0.00 2.26 -3.32"}, "saddle of the descent by a hop": {"energy_over_the_terrace_site_eV": 0.488, "nearest_neighbours_A": "2 Pt at 2.37", "distance_beyond_the_edge's_row_A": 1.1, "height_over_the_edge's_row_A": 1.49, "most_displaced_atom_of_the_slab": "Pt, by 0.25 Å", "adatom's_Bader_charge_e": 0.05, "adatom's_Hirshfeld_moment_muB": 1.01, "cell's_moment_muB": 1.47, "change_in_the_work_function_eV": -0.23, "adatom's_rough_share_of_the_motion_along_the_path": 0.97, "atoms_around_the_adatom_A": "Ir 0.00 0.00 0.00; Pt -1.61 -0.77 -1.56; Pt 1.61 -0.77 -1.56; Pt 0.00 0.67 -3.36; Pt 0.00 -3.00 -1.96; Pt 2.79 0.73 -3.42; Pt -2.79 0.73 -3.42"}, "saddle of the descent by exchange": {"energy_over_the_terrace_site_eV": 0.087, "nearest_neighbours_A": "1 Pt at 2.37, 2 Pt at 2.44", "distance_beyond_the_edge's_row_A": -0.97, "height_over_the_edge's_row_A": 1.49, "most_displaced_atom_of_the_slab": "Pt, by 0.84 Å", "adatom's_Bader_charge_e": 0.1, "adatom's_Hirshfeld_moment_muB": 0.47, "cell's_moment_muB": 0.85, "change_in_the_work_function_eV": -0.15, "adatom's_rough_share_of_the_motion_along_the_path": 0.31, "atoms_around_the_adatom_A": "Ir 0.00 0.00 0.00; Pt 0.00 2.04 -1.20; Pt -1.52 -1.17 -1.51; Pt 1.52 -1.17 -1.51; Pt -2.73 1.22 -1.25; Pt 2.74 1.22 -1.25; Pt 0.00 0.31 -3.53; Pt 0.00 -3.37 -1.96"}, "site at the step's foot": {"nearest_neighbours_A": "1 Pt at 2.52, 2 Pt at 2.57, 2 Pt at 2.60", "distance_beyond_the_edge's_row_A": 2.33, "height_over_the_edge's_row_A": -0.09, "most_displaced_atom_of_the_slab": "Pt, by 0.32 Å", "adatom's_Bader_charge_e": 0.1, "adatom's_Hirshfeld_moment_muB": 0.0, "change_in_the_work_function_eV": -0.04, "atoms_around_the_adatom_A": "Ir 0.00 0.00 0.00; Pt 0.00 -0.87 -2.37; Pt -1.40 -2.14 -0.28; Pt 1.40 -2.14 -0.28; Pt -1.40 1.54 -1.56; Pt 1.40 1.54 -1.56; Pt -2.80 -0.74 -2.13; Pt 2.80 -0.74 -2.13; Pt 0.00 3.86 -1.34"}, "saddle along the step's foot": {"energy_over_the_terrace_site_eV": -0.415, "nearest_neighbours_A": "1 Pt at 2.41, 1 Pt at 2.45, 2 Pt at 2.63", "distance_beyond_the_edge's_row_A": 2.24, "height_over_the_edge's_row_A": -0.06, "most_displaced_atom_of_the_slab": "Pt, by 0.24 Å", "adatom's_Bader_charge_e": 0.11, "adatom's_Hirshfeld_moment_muB": 0.0, "change_in_the_work_function_eV": -0.11, "adatom's_rough_share_of_the_motion_along_the_path": 0.79, "atoms_around_the_adatom_A": "Ir 0.00 0.00 0.00; Pt 0.00 -2.40 -0.18; Pt 0.00 1.71 -1.76; Pt 1.41 -0.70 -2.11; Pt -1.41 -0.70 -2.11; Pt -2.77 -2.24 -0.31; Pt 2.77 -2.24 -0.31; Pt 2.79 1.63 -1.75; Pt -2.79 1.63 -1.75; Pt 0.00 -3.15 -2.72"}}, "clean_surface": {"work_function_eV": {"PBEsol": 5.6, "r²SCAN+rVV10": 5.59, "RPBE": 5.34}, "largest_Hirshfeld_moment_of_an_atom_muB": {"PBEsol": 0.0, "r²SCAN+rVV10": 0.35, "RPBE": 0.0}}, "free_atom": {"moment_muB": {"PBEsol": 3.0, "r²SCAN+rVV10": 3.0, "RPBE": 3.0}}, "notes_on_the_results": {"doubts": ["For the clean slab, the program warned in RPBE that it couldn't rule out a lower magnetic state.", "The methods give the adatom unlike spins at its lowest site, with 0.0 μB in PBEsol, 1.4 μB in r²SCAN+rVV10 and 0.8 μB in RPBE.", "The clean slab is magnetic in r²SCAN+rVV10 (up to 0.35 μB on an atom), but not in PBEsol and RPBE. That magnetism may be an error of the functional, which its values then carry."]}, "run_times": ["r²SCAN+rVV10 relaxation of a bulk metal in the DFT code (1 atoms): 10 s on 8 vCPUs (AMD EPYC).", "r²SCAN+rVV10 relaxation of a clean slab (96 atoms): 3,255 s on 16 vCPUs (AMD EPYC).", "PBEsol relaxation of a bulk metal in the DFT code (1 atoms): 7 s on 8 vCPUs (AMD EPYC).", "PBEsol relaxation of a clean slab, 2 runs (96 atoms): 137 to 415 s each on 16 vCPUs (AMD EPYC).", "search for sites and paths on the learned potential PET-MAD-S v1.6.0 (97 atoms): 699 s on 8 vCPUs (AMD EPYC).", "PBEsol single points that steer the search in the DFT code, 8 runs (97 atoms): 226 to 910 s each on 16 vCPUs (AMD EPYC, Intel Xeon).", "search for sites and paths on the learned potential PET-OMAD-S v1.0.0, corrected to the DFT points so far, 3 runs (97 atoms): 308 to 339 s each on 8 vCPUs (AMD EPYC).", "PBEsol points that settle a minimum, and its search for lower states, in the DFT code, 3 runs (97 atoms): 700 to 1,366 s each on 16 vCPUs (AMD EPYC, Intel Xeon).", "PBEsol points that settle a saddle, and its search for lower states, in the DFT code, 3 runs (97 atoms): 1,301 to 2,378 s each on 16 vCPUs (AMD EPYC, Intel Xeon).", "convergence of a site or saddle in the DFT code, with no result as it ran out of memory: 1,253 s on 16 vCPUs (AMD EPYC).", "PBEsol points that settle a saddle, and its search for lower states, in the DFT code (97 atoms): 3,767 s on 32 vCPUs (Intel Xeon).", "PBEsol single point of a clean slab, with the search for lower states, in the DFT code (96 atoms): 382 s on 16 vCPUs (AMD EPYC).", "PBEsol states of a free atom in the DFT code (1 atoms): 30 s on 8 vCPUs (AMD EPYC).", "PBEsol single points for the adatom's vibrations in the DFT code, 6 runs (97 atoms): 361 to 1,120 s each on 16 vCPUs (AMD EPYC, Intel Xeon).", "r²SCAN+rVV10 single point of a clean slab, with the search for lower states, in the DFT code (96 atoms): 2,962 s on 16 vCPUs (AMD EPYC).", "r²SCAN+rVV10 states of a free atom in the DFT code (1 atoms): 242 s on 8 vCPUs (AMD EPYC).", "r²SCAN+rVV10 points that settle a minimum, and its search for lower states, in the DFT code, 3 runs (97 atoms): 1,189 to 2,689 s each on 32 vCPUs (AMD EPYC, Intel Xeon).", "r²SCAN+rVV10 points that settle a saddle, and its search for lower states, in the DFT code, 4 runs (97 atoms): 1,361 to 1,816 s each on 32 vCPUs (AMD EPYC).", "RPBE relaxation of a bulk metal in the DFT code (1 atoms): 8 s on 8 vCPUs (AMD EPYC).", "RPBE relaxation of a clean slab, 2 runs (96 atoms): 187 to 917 s each on 16 vCPUs (AMD EPYC).", "RPBE single point of a clean slab, with the search for lower states, in the DFT code (96 atoms): 1,098 s on 16 vCPUs (AMD EPYC).", "RPBE states of a free atom in the DFT code (1 atoms): 49 s on 8 vCPUs (AMD EPYC).", "RPBE points that settle a minimum, and its search for lower states, in the DFT code, 3 runs (97 atoms): 1,031 to 1,223 s each on 16 vCPUs (AMD EPYC, Intel Xeon).", "RPBE points that settle a saddle, and its search for lower states, in the DFT code, 4 runs (97 atoms): 575 to 1,224 s each on 16 vCPUs (AMD EPYC, Intel Xeon)."]}